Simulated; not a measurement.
{"material": "amorphous SiO₂/largely crystalline HfO₂ with an oxide layer of 75% Po and 25% Ga", "family": "dipole layers between amorphous silica and largely crystalline hafnia", "design": {"dopant": "Po", "codopant": "Ga", "share": 25}, "added_cations_1e14_per_cm2": {"Ga": 1.81, "Po": 5.44}, "method": "Learned potentials made this structure. NEP89 quenched the two films, and PET-MAD relaxed them, and then, with every mass set to 25 u, melted the middle of the stack at 5000 K, held it at 3200 K for 4.5 ps, cooled it to 1400 K in 9 ps and then to 100 K, and relaxed it. r²SCAN at 500 eV (PAW, Γ point, dipole correction) then relaxed it for up to 12 steps, towards 0.12 eV/Å. Atoms tagged 0 stayed where the potentials put them, and those tagged 2 moved as one body. The undoped stacks' and crystalline oxides' values were calculated beforehand in the DFT code, with the same PAW files. A threshold shift is the vacuum step of a blank, which is the same stack with a layer of HfO₂, less this stack's.", "check_against_measurements": "This method missed its check: for six elements, differences between mean shifts were 0.32 V off, where 0.25 was allowed and predicting no change gives 0.44. That supports a large change's direction, and not its size. The other quantities are unchecked. No measured shift was compared for Ga. No measured shift was compared for Po.", "limits": "There is no silicon channel, gate metal or fixed charge, and the layer was put at the interface by hand. The potentials have no explicit long-range electrostatics. PET-MAD's energies favour large dipoles more than r²SCAN's do, so it probably exaggerates differences between layers. The slab's free faces can set its gap. The melt's height is fixed by an assumed volume for each oxide, which the added thickness mostly repeats.", "note": "This is one small glass. Its step scatters from glass to glass by 0.6 to 1.2 V, depending on the layer, so only the mean of many is a prediction. A state's shares are as the DFT code divides it among the atoms, and another division would give other shares.", "zero_of_the_shifts": "The blank only adds HfO₂ to HfO₂, which should shift nothing, yet its vacuum step lies 0.26 ± 0.05 V from that of the stack with no layer, for an unknown cause. So the zero of these shifts is unsure by about that much, and those from the blank were mostly more negative than the measured ones.", "threshold_shift_of_all_cells_V": {"mean": -0.705, "standard_error": 0.066, "cells": 123, "mean_from_the_stack_with_no_layer": -0.446}, "r2SCAN": {"vacuum_step_hafnia_less_silica_eV": -0.771, "slab_gap_eV": 3.084, "highest_filled_state_shares": {"O": 0.96, "Si": 0.0, "Hf": 0.04, "Po": 0.0, "Ga": 0.0}, "lowest_empty_state_shares": {"O": 0.48, "Si": 0.01, "Hf": 0.03, "Po": 0.46, "Ga": 0.02}, "threshold_shift_V": -1.232, "largest_force_left_eV_per_angstrom": 0.17, "dopants": {"Ga": {"effective_coordination_number": 4.14, "oxygen_bond_angstrom": 1.87, "share_of_its_oxygens_on_Si": 0.44, "share_of_its_oxygens_on_Hf": 0.33}, "Po": {"effective_coordination_number": 3.47, "oxygen_bond_angstrom": 2.071, "share_of_its_oxygens_on_Si": 0.4, "share_of_its_oxygens_on_Hf": 0.45}}, "Si_O_Si_bridges": 41, "oxygens_on_one_Si": 14, "O_O_bonds": 0}, "structure_from_the_learned_potentials": {"cell_angstrom": [10.5, 10.5, 30.0], "elements": "O O Si O Si Si Si O O O O Si O O O O O O O Si O Si O Si O Si Si O O Si O Si O O O O O Si O O Si O Si Si O O Si O O O O Si Si O O O Si O Si O O O O O O O O Si O Si Si O Hf O O Hf O Hf O O Hf O Hf O O O O O Hf Hf O O Hf O O O O Hf O O Hf O O O O O O O Hf Hf O O O O Hf O Hf O Hf Hf O O Hf Hf Hf O O Hf O O Hf O Hf O O O O Hf O Hf O O O O Po O Po O O O Po O O Po O O O O O O Po O Ga O Po O Ga", "tags": "01110001101101101001010101101101101111000100010111111011000110001001110122111111122221211221121121211211112212212122222112221121222221112211212111111111111111111111111", "positions_angstrom": [[1.367, 3.552, 9.189], [3.65, 9.098, 13.317], [6.888, 4.842, 9.746], [4.937, 8.737, 17.485], [2.68, 0.043, 7.394], [1.785, 3.06, 7.693], [7.221, 2.867, 6.078], [1.466, 9.878, 11.887], [9.425, 9.207, 13.878], [1.906, 1.447, 7.626], [3.49, 7.333, 19.144], [3.108, 9.754, 11.933], [5.672, 4.278, 8.781], [5.251, 6.929, 13.19], [8.923, 5.393, 15.204], [3.459, 10.0, 8.74], [2.859, 3.104, 11.216], [0.466, 3.497, 6.768], [2.461, 7.602, 8.72], [9.23, 5.697, 13.682], [6.526, 1.433, 5.677], [1.1, 6.469, 12.211], [8.234, 2.994, 7.43], [7.693, 10.026, 10.71], [9.153, 5.465, 6.7], [3.747, 7.487, 13.602], [6.887, 2.392, 11.412], [6.089, 9.77, 6.911], [6.933, 0.925, 10.811], [9.628, 2.783, 12.605], [8.081, 5.749, 9.019], [0.231, 9.204, 11.053], [1.136, 5.129, 11.324], [5.876, 3.805, 6.291], [10.171, 1.893, 13.82], [7.207, 4.265, 16.993], [6.319, 5.648, 11.086], [1.386, 3.611, 10.797], [10.291, 7.312, 8.013], [7.688, 7.738, 7.488], [4.943, 3.433, 7.602], [0.438, 1.519, 18.414], [8.811, 6.591, 7.821], [9.366, 3.856, 6.548], [3.839, 0.305, 6.246], [3.688, 8.654, 10.863], [5.399, 0.698, 6.643], [0.156, 2.683, 11.353], [7.93, 6.549, 13.023], [6.354, 4.58, 13.688], [0.317, 7.615, 11.37], [5.742, 4.804, 17.507], [6.402, 5.846, 12.709], [5.242, 8.067, 8.701], [7.489, 3.483, 10.381], [8.056, 2.293, 12.544], [3.756, 8.474, 9.272], [8.5, 3.417, 5.158], [6.584, 8.789, 8.078], [3.262, 2.505, 13.699], [0.156, 6.466, 13.559], [1.533, 9.385, 7.098], [3.312, 3.668, 7.391], [7.314, 9.8, 9.127], [5.382, 2.701, 11.915], [0.505, 9.265, 9.49], [5.182, 1.82, 7.833], [0.994, 0.832, 17.065], [7.465, 0.315, 14.578], [3.825, 2.272, 12.223], [1.046, 8.33, 8.276], [9.284, 9.976, 11.132], [8.456, 9.581, 23.307], [4.958, 0.517, 24.834], [1.325, 6.974, 20.468], [1.772, 8.578, 19.249], [1.509, 9.68, 21.128], [4.834, 3.303, 19.682], [3.246, 2.042, 19.288], [1.776, 3.797, 17.488], [10.223, 0.318, 20.676], [10.203, 5.449, 23.026], [1.451, 4.33, 23.311], [3.206, 0.193, 23.023], [3.204, 5.44, 23.016], [9.84, 7.804, 16.763], [10.206, 0.198, 23.015], [7.007, 7.72, 19.591], [1.569, 3.199, 19.489], [6.706, 6.916, 24.408], [1.454, 0.515, 24.836], [3.327, 9.847, 19.402], [5.1, 8.638, 19.59], [1.451, 2.957, 24.785], [10.184, 9.344, 19.238], [8.359, 5.07, 21.235], [4.95, 2.959, 24.789], [8.579, 2.747, 18.437], [3.203, 2.915, 22.829], [3.744, 0.706, 11.782], [6.835, 0.913, 20.73], [8.453, 5.769, 24.842], [6.441, 10.344, 19.019], [8.84, 1.661, 20.125], [1.399, 4.527, 21.199], [1.316, 1.671, 20.902], [10.204, 8.172, 22.828], [6.704, 8.17, 22.825], [6.594, 6.058, 20.795], [10.205, 6.919, 24.414], [4.955, 5.767, 24.83], [6.061, 5.192, 19.062], [10.206, 2.922, 22.828], [10.142, 4.058, 19.25], [3.206, 6.914, 24.404], [3.205, 8.166, 22.82], [10.206, 1.665, 24.409], [6.706, 0.198, 23.018], [6.706, 1.663, 24.413], [3.206, 0.717, 20.837], [7.608, 9.06, 16.776], [8.456, 0.515, 24.835], [1.455, 9.58, 23.307], [3.205, 1.664, 24.413], [10.19, 5.602, 20.595], [9.599, 3.18, 16.661], [8.454, 8.211, 24.781], [3.163, 6.051, 20.792], [4.954, 8.208, 24.778], [8.457, 2.957, 24.783], [4.954, 4.326, 23.31], [6.706, 5.445, 23.019], [8.455, 4.332, 23.313], [5.101, 9.864, 21.219], [4.988, 1.774, 21.06], [6.758, 2.61, 19.433], [1.457, 8.209, 24.78], [4.956, 9.58, 23.307], [3.17, 4.592, 19.509], [8.675, 8.278, 18.428], [1.457, 5.768, 24.837], [1.939, 7.351, 17.299], [6.7, 2.918, 22.832], [8.393, 10.018, 21.256], [0.185, 4.857, 16.588], [1.358, 4.301, 14.982], [7.438, 8.843, 13.878], [1.63, 9.814, 17.413], [2.176, 1.473, 16.15], [4.787, 3.506, 17.636], [7.276, 3.232, 15.111], [10.355, 0.168, 16.07], [2.611, 6.775, 12.681], [6.281, 0.068, 16.909], [7.865, 1.423, 17.1], [9.398, 6.622, 19.119], [3.337, 7.38, 15.14], [5.031, 4.632, 21.263], [5.554, 2.363, 15.363], [7.019, 9.04, 11.847], [3.08, 3.252, 15.671], [9.396, 4.368, 12.817], [9.357, 0.498, 14.581], [5.042, 5.946, 16.665], [0.95, 8.5, 15.86], [4.923, 7.128, 21.068], [3.87, 7.316, 16.946]]}, "structure_after_r2SCAN": {"cell_angstrom": [10.5, 10.5, 30.0], "elements": "O O Si O Si Si Si O O O O Si O O O O O O O Si O Si O Si O Si Si O O Si O Si O O O O O Si O O Si O Si Si O O Si O O O O Si Si O O O Si O Si O O O O O O O O Si O Si Si O Hf O O Hf O Hf O O Hf O Hf O O O O O Hf Hf O O Hf O O O O Hf O O Hf O O O O O O O Hf Hf O O O O Hf O Hf O Hf Hf O O Hf Hf Hf O O Hf O O Hf O Hf O O O O Hf O Hf O O O O Po O Po O O O Po O O Po O O O O O O Po O Ga O Po O Ga", "tags": "01110001101101101001010101101101101111000100010111111011000110001001110122111111122221211221121121211211112212212122222112221121222221112211212111111111111111111111111", "positions_angstrom": [[1.367, 3.552, 9.189], [3.672, 9.071, 13.32], [6.896, 4.833, 9.746], [4.956, 8.388, 17.495], [2.68, 0.043, 7.394], [1.785, 3.06, 7.693], [7.221, 2.867, 6.078], [1.478, 9.853, 11.893], [9.473, 9.13, 13.8], [1.906, 1.447, 7.626], [3.455, 6.985, 19.114], [3.12, 9.736, 11.941], [5.672, 4.278, 8.781], [5.253, 6.878, 13.187], [8.96, 5.194, 15.188], [3.459, 10.0, 8.74], [2.903, 3.109, 11.182], [0.466, 3.497, 6.768], [2.461, 7.602, 8.72], [9.232, 5.612, 13.692], [6.526, 1.433, 5.677], [1.09, 6.452, 12.218], [8.234, 2.994, 7.43], [7.7, 10.018, 10.703], [9.153, 5.465, 6.7], [3.761, 7.458, 13.604], [6.895, 2.376, 11.398], [6.089, 9.77, 6.911], [6.924, 0.906, 10.812], [9.654, 2.764, 12.58], [8.081, 5.749, 9.019], [0.234, 9.195, 11.057], [1.162, 5.12, 11.321], [5.876, 3.805, 6.291], [10.181, 1.897, 13.821], [7.097, 4.125, 16.875], [6.346, 5.628, 11.096], [1.42, 3.603, 10.794], [10.291, 7.312, 8.013], [7.688, 7.738, 7.488], [4.943, 3.433, 7.602], [0.478, 1.265, 18.32], [8.811, 6.591, 7.821], [9.366, 3.856, 6.548], [3.839, 0.305, 6.246], [3.689, 8.643, 10.861], [5.399, 0.698, 6.643], [0.212, 2.65, 11.354], [7.932, 6.498, 13.081], [6.376, 4.514, 13.677], [0.306, 7.604, 11.382], [5.626, 4.48, 17.494], [6.417, 5.801, 12.726], [5.242, 8.067, 8.701], [7.49, 3.461, 10.355], [8.084, 2.272, 12.508], [3.756, 8.474, 9.272], [8.5, 3.417, 5.158], [6.584, 8.789, 8.078], [3.233, 2.496, 13.666], [0.153, 6.408, 13.574], [1.533, 9.385, 7.098], [3.312, 3.668, 7.391], [7.314, 9.8, 9.127], [5.396, 2.68, 11.918], [0.505, 9.265, 9.49], [5.182, 1.82, 7.833], [1.079, 0.576, 17.005], [7.563, 0.279, 14.48], [3.833, 2.255, 12.211], [1.046, 8.33, 8.276], [9.293, 9.983, 11.125], [8.427, 9.177, 23.298], [4.929, 0.112, 24.826], [1.316, 6.624, 20.456], [1.742, 8.231, 19.242], [1.477, 9.302, 21.125], [4.819, 2.95, 19.694], [3.23, 1.684, 19.303], [1.736, 3.547, 17.495], [10.197, -0.077, 20.734], [10.175, 5.045, 23.017], [1.423, 3.926, 23.302], [3.177, -0.211, 23.014], [3.176, 5.036, 23.008], [9.792, 7.586, 16.667], [10.177, -0.206, 23.006], [7.007, 7.389, 19.568], [1.553, 2.846, 19.462], [6.677, 6.512, 24.399], [1.425, 0.111, 24.827], [3.294, 9.488, 19.406], [5.075, 8.288, 19.594], [1.423, 2.553, 24.777], [10.169, 9.01, 19.215], [8.336, 4.768, 21.211], [4.922, 2.554, 24.781], [8.57, 2.418, 18.471], [3.175, 2.51, 22.82], [3.752, 0.687, 11.771], [6.816, 0.597, 20.792], [8.424, 5.365, 24.833], [6.335, 10.083, 19.054], [8.848, 1.225, 20.046], [1.368, 4.171, 21.183], [1.274, 1.295, 20.865], [10.176, 7.768, 22.82], [6.676, 7.766, 22.816], [6.56, 5.721, 20.797], [10.177, 6.515, 24.405], [4.926, 5.363, 24.822], [5.969, 4.91, 19.027], [10.177, 2.518, 22.819], [10.107, 3.713, 19.275], [3.177, 6.51, 24.395], [3.176, 7.762, 22.812], [10.178, 1.261, 24.4], [6.678, -0.207, 23.009], [6.677, 1.259, 24.404], [3.178, 0.359, 20.848], [7.594, 8.884, 16.804], [8.428, 0.111, 24.826], [1.426, 9.176, 23.298], [3.177, 1.259, 24.405], [10.178, 5.263, 20.593], [9.509, 2.954, 16.656], [8.426, 7.806, 24.772], [3.143, 5.689, 20.792], [4.926, 7.804, 24.77], [8.428, 2.553, 24.774], [4.926, 3.922, 23.302], [6.677, 5.041, 23.01], [8.427, 3.928, 23.304], [5.07, 9.508, 21.222], [4.96, 1.426, 21.067], [6.794, 2.356, 19.537], [1.429, 7.805, 24.771], [4.928, 9.176, 23.298], [3.164, 4.233, 19.512], [8.683, 7.935, 18.396], [1.428, 5.364, 24.828], [1.873, 7.058, 17.25], [6.671, 2.514, 22.823], [8.347, 9.65, 21.255], [0.132, 4.597, 16.612], [1.334, 4.137, 15.018], [7.502, 8.841, 13.83], [1.646, 9.536, 17.371], [2.28, 1.238, 16.126], [4.807, 3.087, 17.645], [7.2, 3.079, 15.063], [10.448, -0.02, 15.967], [2.595, 6.78, 12.691], [6.223, -0.197, 17.009], [7.735, 1.193, 17.146], [9.454, 6.288, 19.05], [3.376, 7.332, 15.145], [5.02, 4.288, 21.257], [5.476, 2.233, 15.234], [7.046, 9.011, 11.825], [3.067, 3.074, 15.69], [9.402, 4.352, 12.726], [9.449, 0.429, 14.53], [4.738, 5.492, 16.634], [0.941, 8.259, 15.846], [4.89, 6.787, 21.047], [3.809, 7.031, 16.97]]}, "run_times": ["melt and quench of 2 cells with the learned potential PET-MAD, 64 runs (167 atoms): 2,151 to 11,276 s each on 4 vCPUs (AMD EPYC, Intel Xeon).", "r²SCAN relaxation, 127 runs (167 atoms): 520 to 3,984 s each on 16 vCPUs (AMD EPYC, Intel Xeon).", "HSE06 single point, 4 runs (167 atoms): 663 to 1,108 s each on 16 vCPUs (AMD EPYC, Intel Xeon)."]}